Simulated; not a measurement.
{"formula": "WSi", "space_group": "P2_13", "property": "optical response and colour of a metal", "method": {"name": "r²SCAN", "program": "dft", "known_error": "In our tests on 21 metals, its reflectance near 633 nm missed the measured one by 4 percentage points in the median, but by 19 to 28 in copper, TiN and AuAl₂, and in an earlier test by 38 in VN."}, "notes": ["The spectrum is that of independent particles, without local fields or spin–orbit coupling. The free electrons' damping isn't calculated, but taken as 0.1 eV. The transitions between bands are smeared by 0.1 eV, and their lifetimes, which would smooth peaks and dips, are left out.", "A reflectance is a flat surface's at normal incidence, and the colour is that of its mirror reflection in daylight. They and ε are means over polarisations. The film is free-standing and has that mean ε, and the sunlight is AM1.5G. The sphere is far smaller than the wavelength, and a value for a range is a mean over photon energy. The dip is the lowest clear local minimum from 390 to 750 nm, and its place is only rough.", "The lowest plasmon is taken as the first energy at which ε₁ rises through zero with an ε₂ under 2, or under 5 if that zero is sharp. The strongest peak of energy loss can lie far higher. Over 8 eV ε₁ often grazes zero, so the plasmon can be many eV wide, and another zero could have counted. Its energy hasn't been tested against measurement."], "caution": "The crystal's structure or ground state is in some doubt; see the notes after the results.", "values": {"unscreened_plasma_energy_of_free_electrons_eV": 4.12, "lowest_plasmon_eV": 22.8, "interband_onset_eV": null, "reflectance_percent": {"450 nm": 43, "550 nm": 36, "633 nm": 38, "650 nm": 39}, "permittivity_at_633_nm": {"ε1": 3.2, "ε2": 10}, "dip_in_reflectance": {"wavelength_nm": 580, "reflectance_percent": 35}, "interband_ε2": {"0.5 eV": 91, "0.75 eV": 53, "1 eV": 27, "1.25 eV": 23, "1.5 eV": 14, "2 eV": 9.6, "3 eV": 19, "5 eV": 12}, "colour_CIELAB": {"L*": 67, "a*": 4, "b*": -8, "C*": 9}, "sunlight_absorbed_by_an_opaque_piece_percent": 47, "daylight_through_a_10_nm_film_percent": 40, "absorption_of_a_small_sphere_in_water_um2_per_um3": {"400 to 700 nm": 11, "700 to 1350 nm": 7.8}, "mean_interband_ε2_from_800_to_2500_nm": 38}, "structure": {"cell": {"a": 4.86}, "sites": [["W", "4a", 0.1133, 0.1133, 0.1133], ["Si", "4a", 0.4023, 0.4023, 0.4023]], "relaxed_in": "r²SCAN", "starting_structure": "a calculated one from the Alexandria database"}, "ground_state": {"method": "r²SCAN", "program": "dft", "energy_above_hull_meV_per_atom": 78, "magnetic_order": "none"}, "notes_on_the_results": {"notes": ["The mean ε₁ first rises through zero at 1.75 eV, but with an ε₂ of 12 that is too damped to count as a plasmon. The lowest zero that is sharp, or has little loss, is the plasmon at 22.80 eV.", "Up to 8 eV, the mean ε₂ of the transitions between bands has local peaks of 20 at 3.1 eV and 16 at 7.3 eV. It is already over 1 at 0.3 eV, the lowest energy that is looked at, so no onset is given. A clear window, in which it stays under 1 just above the plasmon, is looked for only where the plasmon lies under 5 eV.", "Between 0.5 and 5 eV, a small sphere of it in water absorbs with its most prominent peak at 1.84 eV, where its cross-section for each volume is 15 μm² per μm³ and ε is 1.5 + 11i. By 5 eV that cross-section has risen further, to 30. The sphere's plasmon needs ε₁ near −3.5 and a small ε₂.", "The remaining notes are on the crystal's structure and ground state.", "Another structure of this formula, one from Alexandria in space group P4/nmm, lies 71 meV per atom below the crystal."]}, "run_times": {"this_property": ["r²SCAN single point with independent-particle optics (8 atoms, 500 k-points, 94 bands, k·p interpolation between the k-points): 37 s on 4 vCPUs (AMD EPYC)."]}}